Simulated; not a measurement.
{"formula": "Sc2PtSi2", "space_group": "Immm", "property": "electric field gradients and quadrupole couplings", "method": {"name": "r²SCAN", "program": "dft", "known_error": "These runs use's own PAW data, which differ from the ground state's."}, "notes": ["The gradients are for atoms at rest. Vzz is the tensor's principal value of largest size. A coupling is the size of eQVzz/h, for the isotope's tabulated quadrupole moment Q (Stone, IAEA, INDC(NDS)-0833, 2021).", "Spin–orbit coupling is left out, which can move the gradients at and beside Pt. In our tests it moved some heavy elements' by next to nothing, and Bi's in Bi₂Se₃ by over half.", "We haven't compared a gradient at Pt with measurement, so the known error doesn't cover it."], "caution": "Some of these results are doubtful; see the notes after them.", "values": {"sites": {"Sc": {"Vzz_1e21_V_per_m2": -0.42, "asymmetry": 0.94, "isotope": "45Sc", "quadrupole_coupling_size_MHz": 2.24, "highest_NQR_line_MHz": 0.434}, "Pt": {"Vzz_1e21_V_per_m2": -8.07, "asymmetry": 0.51, "Vzz_axis": "along a"}, "Si": {"Vzz_1e21_V_per_m2": 2.71, "asymmetry": 0.22}}}, "structure": {"cell": {"a": 3.867, "b": 5.314, "c": 8.303}, "sites": [["Sc", "4i", 0, 0, 0.2925], ["Pt", "2b", 0, 0.5, 0.5], ["Si", "4g", 0, 0.2753, 0]], "relaxed_in": "r²SCAN", "starting_structure": "a calculated one from the Alexandria database"}, "ground_state": {"method": "r²SCAN", "program": "dft", "energy_above_hull_meV_per_atom": 81, "magnetic_order": "none"}, "notes_on_the_results": {"notes": ["By Löwdin's projections in the DFT code, Pt's d orbitals hold 8.94 electrons, and dxy + dx²−y² − (dxz + dyz)/2 − dz² is +0.10, with z along the axis of Vzz. These counts move charge from anions to cations, so they compare only between sites with like neighbours, and to about 0.03 electron. A positive imbalance makes Vzz more positive, but uneven p orbitals, which aren't counted, often outweigh it.", "The gradient at Pt is what is left of large parts that cancel.", "At Sc and Si, a coarser mesh of k-points may change the gradient by up to a quarter, or by 0.04 × 10²¹ V/m² where it is small.", "Where the asymmetry is near 1, Vzz's sign and axis say little.", "The remaining notes are on the crystal's structure and ground state.", "Another structure of this formula, one from OQMD in space group P4/mbm, lies 80 meV per atom below the crystal."]}, "run_times": {"this_property": ["r²SCAN single point with electric field gradients (5 atoms, 4,608 k-points): 80 s on 4 vCPUs (Intel Xeon).", "r²SCAN single point with electric field gradients on a coarser k-mesh as a check (5 atoms, 2,304 k-points): 30 s on 4 vCPUs (Intel Xeon).", "r²SCAN single point (5 atoms, 1,080 k-points): 37 s on 4 vCPUs (Intel Xeon).", "Together these used 9.8 vCPU-minutes."]}}